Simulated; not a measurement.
{"formula": "Li3Pm2DyS6", "space_group": "C2/m", "property": "relaxed structure and formation energy", "method": {"name": "r²SCAN", "program": "our DFT code", "known_error": "On compounds of trivalent lanthanides with 4f in the core in our tests, it missed measured volumes by 1.5% and five formation enthalpies by 0.1 eV per atom on average. Its competing phases and elements may have used any of our builds. Put on one zero, their energies agreed within 0.13 meV per atom in nine of ten, but about one magnetic run in fifty ended in another state."}, "notes": ["A learned potential took the relaxation's first steps, and DFT finished it. No distortion of lower symmetry was looked for, except any that an order of spins or orbitals brings, so the crystal may be unstable against one.", "The hull is built from a list of measured and predicted phases of these elements, in the same method. Most of those were relaxed by a learned potential and then loosely by DFT, which in a few left the potential's cell as it was.", "The density takes Pm's mass number as 145.", "A label such as Li1 counts that element's sites, in the structure's order.", "The formation energy is relative to bcc Li, double hcp Pm, hcp Dy (taken without spin, though weak 5d moments would lower that metal by about 20 meV per atom in r²SCAN with 4f frozen) and orthorhombic S₈.", "Our list of phases has no other structure of this formula, so none was compared.", "Pm and Dy are calculated as trivalent, with their 4f electrons held in the core, so those moments and levels are left out. Their PAW files are pslibrary's, regenerated with an added f projector that was set by agreement with VASP.", "Holding 4f in the core leaves false steps in formation energy from one lanthanide to the next. The energy above the hull mostly cancels these steps. A frozen 4f shell overstates the lanthanides' contraction. In our r²SCAN tests against measured cells, insulators' volumes were typically 2% too large with Pr or Nd and 1 to 2% too small with Dy to Tm, against 0.5% too large with Y, La or Lu.", "Promethium has no stable isotope, so this crystal is radioactive.", "The gap in r²SCAN is usually too narrow, but the 4f levels that are left out, above all Pr's and Tb's, can really lie inside a wide gap, and make the real one narrower still."], "structure": {"cell": {"a": 6.903, "b": 11.97, "c": 6.608, "beta": 110.23}, "sites": [["Li", "2a", 0, 0, 0], ["Li", "4g", 0, 0.3397, 0], ["Pm", "4h", 0, 0.1672, 0.5], ["Dy", "2d", 0, 0.5, 0.5], ["S", "4i", 0.2574, 0, 0.7519], ["S", "8j", 0.2467, 0.3373, 0.7532]], "relaxed_in": "r²SCAN", "before_relaxation": {"source": "a calculated one from the Alexandria database", "space_group": "C2/m", "cell": {"a": 6.91, "b": 11.981, "c": 6.604, "beta": 110.27}, "sites": [["Li", "2a", 0, 0, 0], ["Li", "4g", 0, 0.339, 0], ["Pm", "4h", 0, 0.1671, 0.5], ["Dy", "2d", 0, 0.5, 0.5], ["S", "4i", 0.2571, 0, 0.7528], ["S", "8j", 0.2472, 0.3369, 0.7539]]}}, "values": {"formation_energy_eV_per_atom": -2.081, "energy_above_hull_meV_per_atom": 5, "band_gap_eV": 2.2, "gap_is_direct": false, "least_direct_gap_eV": 2.64, "density_g_per_cm3": 4.31, "volume_Å3_per_atom": 21.35, "magnetic_order_without_4f_moments": "none", "dimensions_of_bonding": 3, "is_polar": false, "nearest_neighbours_Å": {"Li–S": 2.7, "Dy–S": 2.74, "Pm–S": 2.81}, "neighbours": {"Li1": "6 S (4 at 2.75 and 2 at 2.80 Å) [LiS₆ octahedron, angles 87 to 93°]", "Li2": "6 S (2 at 2.70, 2 at 2.74 and 2 at 2.87 Å) [LiS₆ octahedron, angles 85 to 93°]", "Pm": "6 S at 2.81 Å [PmS₆ octahedron]", "Dy": "6 S at 2.74 Å [DyS₆ octahedron]", "S1": "3 Li (2 at 2.70 and 1 at 2.80 Å), 1 Dy at 2.74 Å and 2 Pm at 2.81 Å", "S2": "3 Li (1 at 2.74, 1 at 2.75 and 1 at 2.87 Å), 1 Dy at 2.74 Å and 2 Pm at 2.81 Å"}, "shortest_distances_of_other_pairs_Å": {"Li–Dy": 3.82, "Li–Li": 3.84, "Li–Pm": 3.86, "Pm–Pm": 3.98, "Pm–Dy": 3.98}, "lowest_mixture_of_other_formulas": [{"formula": "Pm2S3", "space_group": "Pnma", "share_of_atoms": 0.417, "formation_energy_eV_per_atom": -2.397, "structure_is_by_analogy": true}, {"formula": "LiDyS2", "space_group": "R-3m", "share_of_atoms": 0.333, "formation_energy_eV_per_atom": -2.126, "structure_is_from": "the Materials Project"}, {"formula": "Li2S", "space_group": "Fm-3m", "share_of_atoms": 0.25, "formation_energy_eV_per_atom": -1.511, "structure_is_from": "the Materials Project"}], "energy_above_that_mixture_meV_per_atom": 5}, "notes_on_the_results": {"notes": ["Through its 6 S, each Li shares edges with 6 Li, 4 Pm and 2 Dy, and corners with 4 Pm and 2 Dy. Through its 6 S, Pm shares edges with 6 Li, 3 Pm and 3 Dy, and corners with 6 Li. Through its 6 S, Dy shares edges with 6 Li and 6 Pm, and corners with 6 Li.", "No moments survive from a start with parallel spins.", "The band gap is indirect, from Γ to the zone-boundary point k = (0, 1, 0). The least direct gap lies at the zone-boundary point k = (0.5, 0.5, −0.5). Here k is in the reciprocal axes of the conventional cell."]}, "run_times": {"relaxation_and_ground_state": ["The learned potential PET-OMat, first guess at the structure, which DFT may not use (12 atoms): 10 s on 4 vCPUs (AMD EPYC).", "Our DFT code, r²SCAN single point, 2 runs (12 atoms): 23 s (36 k-points, spin-polarised) and 34 s (180 k-points) on 4 vCPUs (Intel Xeon).", "Our DFT code, r²SCAN relaxation (12 atoms, 36 k-points, 6 steps): 27 s on 4 vCPUs (Intel Xeon).", "Our DFT code, r²SCAN single point with band energies (12 atoms, 36 k-points, bands at 97 k-points): 9 s on 16 vCPUs (Intel Xeon).", "Our DFT code, r²SCAN single point with band energies, 2 runs (12 atoms, 36 k-points): 16 s (bands at 17 k-points) and 17 s (bands at 47 k-points) on 4 vCPUs (Intel Xeon).", "Together these used 11 vCPU-minutes."]}}